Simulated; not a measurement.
{"formula": "Cr2Co3Ni3", "space_group": "Pmmm", "property": "orbital make-up of the electronic states", "method": {"name": "r²SCAN, with Löwdin's projections of the states", "program": "our DFT code", "known_error": "In our tests on 61 crystals, our DFT code and VASP agreed within 0.05 eV on a centre and 1 point on a share nine times in ten, but another choice of orbitals often changes a share by 10 to 60% of itself, and typically moves a centre by 0.1 eV, or by 0.3 for an early metal's d and 0.7 for a metal's p."}, "notes": ["Our DFT code projects the states on free atoms' orbitals, made orthogonal by Löwdin's method, and our own script averages over energy, so counts and shares are approximate.", "A shell's centre is the mean energy of the middle 80% of its filled states, over all its element's atoms, and its marks are the means around their 10% and 90% points. Its count includes its share of the bonds, so a formally empty shell has one too.", "Energies are from the Fermi level, and states are counted down to −12 eV, or −17 for Cr 3d. A shell may have gaps between its marks, so its centre is a mean and needn't be a level. Weight in a distant band can pull a mark far out, and the centre too.", "Densities of states are of both spins, and are converged to about 5%, except beside narrow peaks and in dips. Those at the Fermi level are averaged over about 0.1 eV, so beside a steep edge they take in its tail.", "The rest of the states lies in shells that aren't named, such as most elements' outer s, or in no orbital, as between the atoms. Most metals' empty p shells aren't projected on, so their neighbours' counts and shares take in part of that weight.", "The remaining notes are on the crystal's structure and ground state.", "r²SCAN puts the magnetic metals Cr, Fe and Co too low in energy beside many of their compounds, so one that has been made can seem unstable, most of all where that element is among its competing phases.", "r²SCAN can give a metal moments that are too large, or that the real one lacks, and can choose the wrong order."], "structure": {"cell": {"a": 3.51, "b": 3.528, "c": 7.146}, "sites": [["Cr", "2q", 0, 0, 0.253], ["Co", "1b", 0.5, 0, 0], ["Co", "1d", 0.5, 0, 0.5], ["Co", "1e", 0, 0.5, 0], ["Ni", "1g", 0, 0.5, 0.5], ["Ni", "2t", 0.5, 0.5, 0.2494]], "relaxed_in": "r²SCAN", "starting_structure": "a calculated one from the Alexandria database"}, "values": {"filled_shells": {"Cr 3d": {"electrons_per_atom": 5.1, "centre_eV": -2.74, "lower_mark_eV": -4.9, "upper_mark_eV": -0.7}, "Co 3d": {"electrons_per_atom": 7.8, "centre_eV": -2.64, "lower_mark_eV": -4.5, "upper_mark_eV": -0.7}, "Ni 3d": {"electrons_per_atom": 8.8, "centre_eV": -2.33, "lower_mark_eV": -4.2, "upper_mark_eV": -0.9}}, "states_at_the_fermi_level_per_eV_per_atom": 0.8, "mean_states_per_eV_per_atom_in_ranges_from_the_fermi_level": {"−1.5 to 0 eV": 1.31, "−0.3 to 0 eV": 0.8, "0 to 0.3 eV": 0.72, "0 to 1.5 eV": 1.12}, "shares_at_the_fermi_level_percent": {"Co 3d": 48, "Ni 3d": 25, "Cr 3d": 22, "the rest": 6}, "states_at_the_fermi_level_per_eV_per_atom_of_its_element": {"Cr 3d": 0.7, "Co 3d": 1.01, "Ni 3d": 0.52}}, "ground_state": {"method": "r²SCAN", "program": "our DFT code", "energy_above_hull_meV_per_atom": 114, "magnetic_order": "ferrimagnetic"}, "notes_on_the_results": {"notes": ["Within 1.5 eV of the Fermi level the density of states, per eV and atom and averaged over about 0.1 eV, is highest (1.81) at −1.20 eV. Within 1.5 eV of the Fermi level it is lowest (0.71) at +0.15 eV."]}, "run_times": {"this_property": ["Our DFT code, r²SCAN single point with density of states (8 atoms, 500 k-points, 3,249-point k-mesh for the density of states, spin-polarised): 53 s on 16 vCPUs (AMD EPYC)."]}}